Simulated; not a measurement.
{"material": "amorphous SiO₂/largely crystalline HfO₂ with an oxide layer of 75% Y and 25% Mo", "family": "dipole layers between amorphous silica and largely crystalline hafnia", "design": {"dopant": "Y", "codopant": "Mo", "share": 25}, "added_cations_1e14_per_cm2": {"Mo": 1.81, "Y": 5.44}, "method": "Learned potentials made this structure. NEP89 quenched the two films, and PET-MAD relaxed them, and then, with every mass set to 25 u, melted the middle of the stack at 5000 K, held it at 3200 K for 4.5 ps, cooled it to 1400 K in 9 ps and then to 100 K, and relaxed it. r²SCAN at 500 eV (PAW, Γ point, dipole correction) then relaxed it for up to 12 steps, towards 0.12 eV/Å. Atoms tagged 0 stayed where the potentials put them, and those tagged 2 moved as one body. The undoped stacks' and crystalline oxides' values were calculated beforehand in the DFT code, with the same PAW files. A threshold shift is the vacuum step of a blank, which is the same stack with a layer of HfO₂, less this stack's.", "check_against_measurements": "This method missed its check: for six elements, differences between mean shifts were 0.32 V off, where 0.25 was allowed and predicting no change gives 0.44. That supports a large change's direction, and not its size. The other quantities are unchecked. No measured shift was compared for Mo. Measured with Y alone, in other stacks: −0.14 V for 0.1 nm of its oxide, and −0.22 V for 0.7 nm (Zheng et al., IEEE Transactions on Electron Devices, 2022).", "limits": "There is no silicon channel, gate metal or fixed charge, and the layer was put at the interface by hand. The potentials have no explicit long-range electrostatics. PET-MAD's energies favour large dipoles more than r²SCAN's do, so it probably exaggerates differences between layers. The slab's free faces can set its gap. The melt's height is fixed by an assumed volume for each oxide, which the added thickness mostly repeats.", "note": "This is one small glass. Its step scatters from glass to glass by 0.6 to 1.2 V, depending on the layer, so only the mean of many is a prediction. A state's shares are as the DFT code divides it among the atoms, and another division would give other shares.", "zero_of_the_shifts": "The blank only adds HfO₂ to HfO₂, which should shift nothing, yet its vacuum step lies 0.26 ± 0.05 V from that of the stack with no layer, for an unknown cause. So the zero of these shifts is unsure by about that much, and those from the blank were mostly more negative than the measured ones.", "threshold_shift_of_all_cells_V": {"mean": -0.419, "standard_error": 0.08, "cells": 128, "mean_from_the_stack_with_no_layer": -0.154}, "r2SCAN": {"vacuum_step_hafnia_less_silica_eV": -2.102, "slab_gap_eV": 3.234, "highest_filled_state_shares": {"O": 0.94, "Si": 0.03, "Hf": 0.02, "Y": 0.01, "Mo": 0.0}, "lowest_empty_state_shares": {"O": 0.38, "Si": 0.0, "Hf": 0.06, "Y": 0.02, "Mo": 0.54}, "threshold_shift_V": 0.175, "largest_force_left_eV_per_angstrom": 0.117, "dopants": {"Mo": {"effective_coordination_number": 4.22, "oxygen_bond_angstrom": 1.804, "share_of_its_oxygens_on_Si": 0.11, "share_of_its_oxygens_on_Hf": 0.22}, "Y": {"effective_coordination_number": 4.52, "oxygen_bond_angstrom": 2.23, "share_of_its_oxygens_on_Si": 0.36, "share_of_its_oxygens_on_Hf": 0.36}}, "Si_O_Si_bridges": 44, "oxygens_on_one_Si": 8, "O_O_bonds": 0}, "structure_from_the_learned_potentials": {"cell_angstrom": [10.5, 10.5, 30.0], "elements": "O O O O Si O O Si Si Si O O Si O O O O Si Si O O O O O Si Si O Si O O O O O Si Si Si O Si Si Si Si O O O O O O Si O O O O O O O O O O Si Si Si O O Si O O Si O O O Si O O O O O Hf O O Hf O O O O Hf O O O O O O O Hf O Hf O Hf O O Hf O O Hf Hf Hf Hf O Hf Hf O O Hf O O Hf O O O O O O Hf Hf O Hf O O O O O Hf Hf Hf O O Hf O Hf O O Hf O O O O Y Y Y O O O O Mo O O O O Mo O O O Y O Y O Y O", "tags": "10110100000110001001000101100101011111111000110110010101111011101001000121111222212212211111221112221112111221121212212121112112121222221221122211111111111111111111111", "positions_angstrom": [[2.259, 6.105, 10.72], [8.428, 9.501, 7.578], [1.295, 2.523, 9.738], [0.333, 6.052, 13.218], [6.46, 1.243, 6.101], [6.542, 9.59, 12.019], [7.334, 5.438, 5.818], [0.918, 10.482, 6.615], [5.293, 10.36, 8.346], [8.407, 6.592, 6.276], [3.147, 2.494, 6.184], [6.222, 3.898, 12.427], [7.577, 8.41, 11.469], [2.041, 4.934, 6.154], [6.105, 4.55, 8.068], [6.341, 0.931, 7.694], [5.231, 10.473, 9.935], [0.314, 2.493, 8.428], [7.405, 8.448, 8.273], [1.865, 9.736, 10.426], [0.814, 1.424, 7.338], [8.409, 8.034, 5.446], [5.873, 8.886, 7.884], [4.723, 5.457, 10.04], [0.693, 5.272, 7.022], [3.922, 7.864, 13.428], [5.356, 7.984, 14.259], [3.574, 0.929, 6.229], [9.287, 2.164, 8.821], [5.21, 2.884, 10.046], [3.861, 0.274, 7.705], [3.322, 9.216, 12.629], [2.281, 0.068, 5.717], [0.629, 9.337, 9.436], [9.661, 9.689, 13.274], [10.327, 4.849, 12.168], [3.698, 3.987, 11.865], [0.894, 6.354, 9.857], [9.091, 1.173, 10.13], [5.102, 3.065, 11.693], [2.057, 10.073, 12.018], [7.872, 6.982, 7.769], [10.147, 10.115, 5.667], [5.003, 0.852, 5.431], [2.829, 7.194, 14.371], [0.281, 7.84, 9.915], [0.218, 3.897, 7.687], [6.164, 0.427, 11.184], [2.114, 1.237, 11.984], [9.927, 5.966, 6.251], [1.153, 6.205, 8.25], [7.169, 6.979, 11.963], [7.592, 0.254, 5.441], [0.752, 9.8, 12.948], [3.555, 4.084, 8.195], [7.561, 1.055, 10.583], [4.306, 6.61, 12.344], [5.306, 1.478, 12.093], [1.042, 2.282, 11.339], [6.264, 4.364, 6.436], [3.679, 5.546, 11.271], [9.871, 10.302, 9.758], [8.595, 2.598, 18.894], [4.898, 4.13, 9.108], [9.971, 1.774, 11.389], [6.743, 2.852, 5.986], [3.355, 4.049, 6.569], [0.95, 3.636, 12.237], [0.94, 9.397, 7.819], [4.732, 4.597, 5.881], [8.635, 9.6, 5.968], [7.589, 8.546, 9.859], [4.555, 9.585, 22.753], [1.647, 9.226, 19.692], [3.735, 4.381, 20.946], [5.286, 4.941, 15.407], [7.759, 4.571, 19.064], [7.324, 0.838, 24.513], [2.026, 9.583, 22.547], [0.784, 2.585, 24.136], [7.324, 7.841, 24.525], [8.041, 0.051, 16.738], [7.324, 4.334, 24.519], [4.881, 4.339, 24.562], [2.57, 0.589, 19.119], [4.881, 7.833, 24.564], [4.56, 2.587, 22.748], [6.21, 1.139, 20.208], [6.18, 4.089, 20.25], [10.14, 4.263, 15.444], [0.93, 4.229, 20.718], [1.712, 0.642, 17.366], [6.029, 2.586, 24.142], [9.803, 9.584, 22.756], [2.351, 4.446, 19.168], [0.257, 6.873, 16.011], [4.854, 2.577, 20.529], [4.882, 0.838, 24.564], [7.275, 6.094, 22.564], [6.028, 9.585, 24.145], [10.426, 1.593, 15.528], [6.867, 6.503, 19.648], [7.486, 0.877, 18.499], [0.779, 6.086, 24.138], [10.207, 2.623, 20.24], [10.381, 9.778, 20.541], [9.08, 0.827, 20.903], [3.441, 7.835, 23.033], [6.024, 6.086, 24.145], [4.369, 7.848, 20.881], [6.866, 2.662, 15.019], [8.688, 7.837, 23.046], [2.379, 4.687, 17.162], [7.274, 9.587, 22.56], [5.195, 5.926, 20.563], [4.558, 6.087, 22.745], [10.136, 4.339, 24.566], [4.07, 2.655, 16.018], [2.077, 7.839, 24.511], [3.826, 0.776, 20.992], [9.804, 6.089, 22.752], [10.371, 5.964, 20.576], [5.342, 9.793, 20.583], [2.966, 7.948, 17.222], [3.444, 4.337, 23.03], [4.06, 5.973, 18.942], [8.944, 4.371, 20.887], [2.031, 2.588, 22.547], [1.536, 6.406, 19.54], [2.078, 4.332, 24.504], [2.994, 7.838, 19.079], [3.446, 0.836, 23.03], [8.692, 4.338, 23.045], [10.137, 0.837, 24.565], [9.807, 2.589, 22.752], [0.783, 9.583, 24.137], [9.45, 7.873, 20.882], [8.694, 0.837, 23.042], [2.077, 0.833, 24.501], [9.518, 8.997, 14.764], [8.175, 7.888, 18.82], [2.028, 6.092, 22.551], [10.135, 7.834, 24.569], [7.28, 2.591, 22.558], [0.817, 3.082, 18.55], [10.272, 10.203, 16.526], [8.946, 2.466, 14.15], [1.519, 2.721, 16.503], [7.576, 7.784, 17.037], [6.727, 4.371, 17.427], [9.562, 9.54, 18.721], [4.13, 9.709, 19.013], [5.716, 3.272, 16.206], [6.924, 9.398, 19.397], [3.466, 2.55, 19.084], [6.106, 1.913, 17.588], [9.272, 6.007, 18.87], [9.936, 5.939, 14.86], [8.216, 6.482, 14.746], [1.009, 1.047, 20.335], [8.986, 4.338, 12.89], [3.516, 6.25, 16.126], [8.734, 0.49, 13.444], [6.447, 5.728, 13.438], [10.31, 5.389, 10.625], [7.331, 8.836, 15.278], [9.031, 8.763, 12.107]]}, "structure_after_r2SCAN": {"cell_angstrom": [10.5, 10.5, 30.0], "elements": "O O O O Si O O Si Si Si O O Si O O O O Si Si O O O O O Si Si O Si O O O O O Si Si Si O Si Si Si Si O O O O O O Si O O O O O O O O O O Si Si Si O O Si O O Si O O O Si O O O O O Hf O O Hf O O O O Hf O O O O O O O Hf O Hf O Hf O O Hf O O Hf Hf Hf Hf O Hf Hf O O Hf O O Hf O O O O O O Hf Hf O Hf O O O O O Hf Hf Hf O O Hf O Hf O O Hf O O O O Y Y Y O O O O Mo O O O O Mo O O O Y O Y O Y O", "tags": "10110100000110001001000101100101011111111000110110010101111011101001000121111222212212211111221112221112111221121212212121112112121222221221122211111111111111111111111", "positions_angstrom": [[2.22, 6.053, 10.705], [8.428, 9.501, 7.578], [1.262, 2.532, 9.758], [0.225, 6.117, 13.166], [6.46, 1.243, 6.101], [6.469, 9.541, 12.005], [7.334, 5.438, 5.818], [0.918, 10.482, 6.615], [5.293, 10.36, 8.346], [8.407, 6.592, 6.276], [3.147, 2.494, 6.184], [6.317, 3.82, 12.414], [7.473, 8.338, 11.426], [2.041, 4.934, 6.154], [6.105, 4.55, 8.068], [6.341, 0.931, 7.694], [5.201, 10.464, 9.934], [0.314, 2.493, 8.428], [7.405, 8.448, 8.273], [1.851, 9.841, 10.374], [0.814, 1.424, 7.338], [8.409, 8.034, 5.446], [5.873, 8.886, 7.884], [4.704, 5.453, 10.038], [0.693, 5.272, 7.022], [3.781, 7.928, 13.338], [5.191, 8.105, 14.167], [3.574, 0.929, 6.229], [9.287, 2.164, 8.821], [5.201, 2.887, 10.057], [3.861, 0.274, 7.705], [3.203, 9.295, 12.582], [2.281, 0.068, 5.717], [0.617, 9.367, 9.425], [9.514, 9.689, 13.184], [10.273, 4.912, 12.114], [3.758, 4.014, 11.92], [0.876, 6.369, 9.84], [9.062, 1.184, 10.12], [5.13, 3.056, 11.701], [1.951, 10.145, 11.972], [7.872, 6.982, 7.769], [10.147, 10.115, 5.667], [5.003, 0.852, 5.431], [2.667, 7.26, 14.244], [0.313, 7.872, 9.934], [0.218, 3.897, 7.687], [6.137, 0.401, 11.174], [2.023, 1.299, 12.029], [9.927, 5.966, 6.251], [1.153, 6.205, 8.25], [6.972, 6.903, 11.776], [7.592, 0.254, 5.441], [0.583, 9.848, 12.804], [3.555, 4.084, 8.195], [7.529, 1.033, 10.57], [4.215, 6.668, 12.288], [5.304, 1.458, 12.102], [0.97, 2.34, 11.353], [6.264, 4.364, 6.436], [3.649, 5.542, 11.254], [9.85, 10.311, 9.791], [8.19, 2.92, 18.602], [4.898, 4.13, 9.108], [9.893, 1.832, 11.404], [6.743, 2.852, 5.986], [3.355, 4.049, 6.569], [0.919, 3.719, 12.201], [0.94, 9.397, 7.819], [4.732, 4.597, 5.881], [8.635, 9.6, 5.968], [7.598, 8.589, 9.845], [4.12, 9.917, 22.45], [1.166, 9.556, 19.34], [3.304, 4.707, 20.645], [4.963, 5.025, 15.125], [7.315, 4.867, 18.788], [6.889, 1.17, 24.21], [1.591, 9.915, 22.244], [0.349, 2.917, 23.832], [6.889, 8.173, 24.222], [7.712, 0.395, 16.45], [6.889, 4.666, 24.216], [4.446, 4.671, 24.259], [2.132, 0.945, 18.868], [4.445, 8.165, 24.261], [4.124, 2.919, 22.445], [5.802, 1.433, 19.963], [5.768, 4.428, 20.03], [9.844, 4.391, 15.376], [0.493, 4.555, 20.415], [1.35, 0.95, 17.099], [5.594, 2.918, 23.839], [9.367, 9.916, 22.453], [1.936, 4.734, 18.872], [-0.008, 6.995, 15.95], [4.469, 2.894, 20.242], [4.447, 1.17, 24.261], [6.84, 6.426, 22.261], [5.592, 9.917, 23.842], [10.136, 1.766, 15.169], [6.413, 6.815, 19.318], [7.162, 1.112, 18.274], [0.344, 6.418, 23.835], [9.792, 2.948, 19.934], [9.944, 10.098, 20.263], [8.618, 1.145, 20.586], [3.006, 8.167, 22.73], [5.588, 6.418, 23.842], [3.907, 8.168, 20.584], [6.546, 2.747, 14.891], [8.253, 8.169, 22.744], [2.073, 4.912, 16.882], [6.839, 9.919, 22.257], [4.754, 6.253, 20.257], [4.123, 6.419, 22.442], [9.701, 4.671, 24.263], [3.688, 2.765, 15.749], [1.642, 8.171, 24.208], [3.395, 1.115, 20.708], [9.369, 6.421, 22.449], [9.939, 6.288, 20.258], [4.895, 10.118, 20.278], [2.626, 8.229, 16.933], [3.009, 4.669, 22.727], [3.647, 6.293, 18.627], [8.516, 4.696, 20.594], [1.596, 2.92, 22.244], [1.107, 6.713, 19.228], [1.642, 4.664, 24.201], [2.545, 8.171, 18.776], [3.011, 1.168, 22.727], [8.257, 4.67, 22.742], [9.702, 1.169, 24.262], [9.372, 2.921, 22.449], [0.347, 9.915, 23.834], [9.012, 8.189, 20.591], [8.259, 1.169, 22.739], [1.642, 1.165, 24.198], [9.372, 9.102, 14.706], [7.735, 8.184, 18.51], [1.593, 6.424, 22.248], [9.7, 8.166, 24.266], [6.844, 2.923, 22.255], [0.453, 3.332, 18.274], [9.965, 10.477, 16.321], [8.57, 2.506, 13.86], [1.182, 2.981, 16.158], [7.18, 8.111, 16.725], [6.17, 4.582, 17.254], [9.074, 9.897, 18.464], [3.669, 10.052, 18.737], [5.323, 3.372, 15.992], [6.472, 9.68, 19.105], [3.092, 2.868, 18.801], [5.712, 2.098, 17.408], [8.828, 6.315, 18.569], [9.735, 6.057, 14.767], [8.019, 6.566, 14.585], [0.569, 1.358, 20.101], [8.91, 4.388, 12.757], [3.372, 6.445, 16.036], [8.467, 0.425, 13.291], [6.297, 5.756, 13.36], [10.254, 5.425, 10.565], [7.063, 9.188, 14.944], [8.9, 8.612, 12.148]]}, "run_times": ["melt and quench of 2 cells with the learned potential PET-MAD, 64 runs (167 atoms): 3,238 to 5,527 s each on 4 vCPUs (AMD EPYC, Intel Xeon).", "r²SCAN relaxation, 128 runs (167 atoms): 131 to 953 s each on 16 vCPUs (AMD EPYC, Intel Xeon).", "HSE06 single point, 4 runs (167 atoms): 482 to 805 s each on 16 vCPUs (AMD EPYC, Intel Xeon)."]}